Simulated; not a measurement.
{"formula": "PrCuPb", "space_group": "P6_3/mmc", "property": "phonon-limited electrical resistivity", "method": {"name": "An attempt at harmonic phonons and their coupling to the electrons by linear response in r²SCAN, without spin–orbit coupling", "program": "our DFT code", "known_error": "In our tests, several metals that have been made had an imaginary phonon in PBEsol, and of the 48 that didn't, three had one in r²SCAN."}, "notes": ["The remaining notes are on the crystal's structure and ground state.", "A real form can lie above another if it is made at high pressure or temperature. DFT can also misrank two forms, as r²SCAN puts rutile above anatase, and hcp Co above bcc.", "Pr is calculated as trivalent, with its 4f electrons held in the core, so their moment and levels are left out. Its PAW file is pslibrary's, regenerated with an added f projector that was set by agreement with VASP.", "The ground state's values with spin–orbit coupling are our DFT code's without it, plus the changes that VASP finds in r²SCAN, since our DFT code can't add it with our PAW files that hold 4f electrons in the core."], "structure": {"cell": {"a": 4.617, "c": 8.095}, "sites": [["Pr", "2a", 0, 0, 0], ["Cu", "2c", "1/3", "2/3", 0.25], ["Pb", "2d", "1/3", "2/3", 0.75]], "relaxed_in": "r²SCAN", "starting_structure": "a calculated one from the Materials Project"}, "values": {"resistivity_300K_microohm_cm": null}, "ground_state": {"method": "r²SCAN", "program": "our DFT code", "energy_above_hull_meV_per_atom": 46, "magnetic_order_without_4f_moments": "none"}, "notes_on_the_results": {"notes": ["No value is given. In r²SCAN it has an imaginary harmonic phonon, of 7.8i meV at Γ. The crystal may distort, or be held by its atoms' own motion, or the functional may be wrong. In that phonon, Cu has 91% of the atoms' mean square displacement. That displacement is 100% along c. Of the mean square motion between Cu and its nearest neighbours (Pb), nearly all is across the bonds. Spin–orbit coupling is left out, which may matter with Pb.", "The remaining notes are on the crystal's structure and ground state.", "The crystal lies 46 meV per atom above another structure of this formula, one from Alexandria in space group F-43m."]}, "run_times": {"this_property": ["Our DFT code, r²SCAN single point, 2 runs (6 atoms): 5 s (75 k-points) and 22 s (726 k-points) on 4 vCPUs (Intel Xeon).", "Our DFT code, r²SCAN relaxation (6 atoms, 320 k-points, 2 steps): 12 s on 4 vCPUs (Intel Xeon).", "Our DFT code, r²SCAN DFPT electron–phonon coupling with its ground state, Boltzmann resistivity and Eliashberg equations, stopped early after an imaginary phonon (6 atoms, 144 k-points, 18-point q-mesh): 2.0 min on 16 vCPUs (Intel Xeon).", "Together these used 35 vCPU-minutes."]}}